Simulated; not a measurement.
{"formula": "La4Pd3Au", "space_group": "Pmm2", "property": "Mössbauer parameters", "of": {"nucleus": "197Au"}, "method": {"name": "r²SCAN", "program": "dft", "known_error": "Those of linear gold(I) were 11 to 38% too small, and those of square-planar gold(III) up to 1.9 mm/s off, most of all where the measured one is near zero."}, "notes": ["Spin–orbit coupling is left out, which can move the gradients at and beside Au. In our tests it moved some heavy elements' by next to nothing, and Bi's in Bi₂Se₃ by over half.", "The line was fitted to shifts from −1.47 to +2.45 mm/s, so one outside that range may be further off."], "structure": {"cell": {"a": 3.989, "b": 4.7, "c": 11.177}, "sites": [["La", "1a", 0, 0, 0], ["La", "1b", 0, 0.5, 0.2763], ["La", "1c", 0.5, 0, 0.5014], ["La", "1d", 0.5, 0.5, 0.7643], ["Pd", "1a", 0, 0, 0.7226], ["Pd", "1b", 0, 0.5, 0.548], ["Pd", "1c", 0.5, 0, 0.2241], ["Au", "1d", 0.5, 0.5, 0.05]], "relaxed_in": "r²SCAN", "starting_structure": "a calculated one from the Alexandria database"}, "values": {"sites": {"Au": {"isomer_shift_mm_per_s": null, "quadrupole_splitting_mm_per_s": 1.89, "Vzz_1e21_V_per_m2": 17.8, "asymmetry": 0.03, "Vzz_axis": "along a"}}}, "ground_state": {"method": "r²SCAN", "program": "dft", "energy_above_hull_meV_per_atom": 4, "magnetic_order": "none"}, "notes_on_the_results": {"notes": ["The parameters are for atoms at rest. Velocities are for the γ ray of 77.3 keV. The splitting has the sign of eQVzz, for the ground level's tabulated quadrupole moment Q of +547 mb (Stone, IAEA, INDC(NDS)-0833, 2021).", "At Au the isomer shift comes out as +7.55 mm/s.", "By Löwdin's projections in the DFT code, Au's d orbitals hold 9.55 electrons, and dxy + dx²−y² − (dxz + dyz)/2 − dz² is −0.01, with z along the axis of Vzz. These counts move charge from anions to cations, so they compare only between sites with like neighbours, and to about 0.03 electron. A positive imbalance makes Vzz more positive, but uneven p orbitals, which aren't counted, often outweigh it.", "The isomer shift is against a source in Pt, from the density at the nucleus by a straight line that is fitted to the measured shifts of 12 sites. It misses those by nearly a fifth of their range, so the shift isn't given as a value."]}, "run_times": {"this_property": ["r²SCAN single point with electric field gradients (8 atoms, 1,950 k-points): 46 s on 16 vCPUs (Intel Xeon).", "r²SCAN single point with electric field gradients on a coarser k-mesh as a check (8 atoms, 880 k-points): 1.9 min on 4 vCPUs (Intel Xeon).", "r²SCAN single point (8 atoms, 432 k-points): 63 s on 4 vCPUs (AMD EPYC).", "Together these used 24 vCPU-minutes."]}}